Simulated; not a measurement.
{"formula": "Y3RuZn", "space_group": "Fmmm", "property": "Bader charges", "method": {"name": "r²SCAN, with Bader's analysis of the density", "program": "our DFT code", "known_error": "In our tests on over 100 crystals, our DFT code's and VASP's mean charges of an element differed by 0.01 e in the median, and by about 0.3 e at most, in perchlorates, where our DFT code's match a calculation with all the electrons."}, "notes": ["Sites are numbered by element in the order of the structure's list, and are given only where an element's atoms differ by 0.05 e or more.", "A Bader charge is not an oxidation state: in a salt it's usually smaller, and in an alloy it also counts how the atoms share the space.", "Our own script averages the atoms' charges, and gives any maximum of the density on a bond between two like atoms of a non-metal or metalloid to those atoms.", "Electrons between the atoms, as in an electride, count as an atom's unless the density has a maximum there."], "values": {"mean_charges_e": {"Y": 1.33, "Ru": -2.42, "Zn": -1.58}, "charges_of_unlike_sites_e": {"Y1": 1.47, "Y2": 1.27}, "mean_basin_volumes_Å3": {"Y": 18.6, "Ru": 32.0, "Zn": 31.3}}, "structure": {"cell": {"a": 6.388, "b": 9.487, "c": 15.711}, "sites": [["Y", "8i", 0, 0, 0.1964], ["Y", "16m", 0, 0.1863, 0.3946], ["Ru", "8f", 0.25, 0.25, 0.25], ["Zn", "8g", 0.1906, 0, 0]], "relaxed_in": "r²SCAN", "starting_structure": "a calculated one from the Alexandria database"}, "ground_state": {"method": "r²SCAN", "program": "our DFT code", "energy_above_hull_meV_per_atom": 31, "magnetic_order": "none"}, "run_times": {"this_property": ["Our DFT code, r²SCAN single point with Bader charges (10 atoms, 384 k-points): 38 s on 4 vCPUs (AMD EPYC)."]}}